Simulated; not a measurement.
{"material": "amorphous SiO₂/largely crystalline HfO₂ with an oxide layer of 75% Ge and 25% Al", "family": "dipole layers between amorphous silica and largely crystalline hafnia", "design": {"dopant": "Ge", "codopant": "Al", "share": 25}, "added_cations_1e14_per_cm2": {"Al": 1.81, "Ge": 5.44}, "method": "Learned potentials made this structure. NEP89 quenched the two films, and PET-MAD relaxed them, and then, with every mass set to 25 u, melted the middle of the stack at 5000 K, held it at 3200 K for 4.5 ps, cooled it to 1400 K in 9 ps and then to 100 K, and relaxed it. r²SCAN at 500 eV (PAW, Γ point, dipole correction) then relaxed it for up to 12 steps, towards 0.12 eV/Å. Atoms tagged 0 stayed where the potentials put them, and those tagged 2 moved as one body. The undoped stacks' and crystalline oxides' values were calculated beforehand in the DFT code, with the same PAW files. A threshold shift is the vacuum step of a blank, which is the same stack with a layer of HfO₂, less this stack's.", "check_against_measurements": "This method missed its check: for six elements, differences between mean shifts were 0.32 V off, where 0.25 was allowed and predicting no change gives 0.44. That supports a large change's direction, and not its size. The other quantities are unchecked. Measured with Al alone, in other stacks: +40 mV for each 10¹⁴/cm² (Suarez-Segovia et al., IEEE Electron Device Letters), and +0.12 V for 0.56 nm of its oxide (Zheng et al., IEEE Transactions on Electron Devices, 2022). No measured shift was compared for Ge.", "limits": "There is no silicon channel, gate metal or fixed charge, and the layer was put at the interface by hand. The potentials have no explicit long-range electrostatics. PET-MAD's energies favour large dipoles more than r²SCAN's do, so it probably exaggerates differences between layers. The slab's free faces can set its gap. The melt's height is fixed by an assumed volume for each oxide, which the added thickness mostly repeats.", "note": "This is one small glass. Its step scatters from glass to glass by 0.6 to 1.2 V, depending on the layer, so only the mean of many is a prediction. A state's shares are as the DFT code divides it among the atoms, and another division would give other shares.", "zero_of_the_shifts": "The blank only adds HfO₂ to HfO₂, which should shift nothing, yet its vacuum step lies 0.26 ± 0.05 V from that of the stack with no layer, for an unknown cause. So the zero of these shifts is unsure by about that much, and those from the blank were mostly more negative than the measured ones.", "threshold_shift_of_all_cells_V": {"mean": 0.017, "standard_error": 0.077, "cells": 126, "mean_from_the_stack_with_no_layer": 0.277}, "r2SCAN": {"vacuum_step_hafnia_less_silica_eV": -0.564, "slab_gap_eV": 3.746, "highest_filled_state_shares": {"O": 0.96, "Si": 0.0, "Hf": 0.04, "Ge": 0.0, "Al": 0.0}, "lowest_empty_state_shares": {"O": 0.61, "Si": 0.05, "Hf": 0.14, "Ge": 0.2, "Al": 0.01}, "threshold_shift_V": -0.352, "largest_force_left_eV_per_angstrom": 0.109, "dopants": {"Al": {"effective_coordination_number": 4.33, "oxygen_bond_angstrom": 1.792, "share_of_its_oxygens_on_Si": 0.67, "share_of_its_oxygens_on_Hf": 0.33}, "Ge": {"effective_coordination_number": 4.2, "oxygen_bond_angstrom": 1.772, "share_of_its_oxygens_on_Si": 0.3, "share_of_its_oxygens_on_Hf": 0.57}}, "Si_O_Si_bridges": 39, "oxygens_on_one_Si": 17, "O_O_bonds": 0}, "structure_from_the_learned_potentials": {"cell_angstrom": [10.5, 10.5, 30.0], "elements": "O O O O O O O O O O Si O O Si O Si O Si Si Si O O Si O Si Si O O O O O O O O O Si Si Si Si O O O O Si Si Si Si O O O O O O Si O Si Si Si O Si Si O O O Si O O O O O O O O O Hf O O Hf O O O O Hf Hf O Hf Hf O O O O O O O Hf Hf Hf O O O Hf O O O O Hf O O O O O Hf Hf O O O O Hf O O O Hf Hf O O Hf Hf O O O Hf O Hf O O Hf Hf O Hf O Hf O O O O O O Ge Ge O O O Ge Al O O Ge Ge O O O O O O Ge O Al", "tags": "11111101011001100110110011000111111010000000110010101101010001010100000021221212222211112112111112211221111222121222221121212211222221111121221111111111111111111111111", "positions_angstrom": [[0.476, 4.24, 13.348], [3.441, 7.13, 13.713], [9.484, 9.866, 11.256], [1.242, 0.522, 10.493], [9.845, 5.087, 11.385], [8.518, 3.522, 13.16], [4.453, 9.65, 7.217], [8.02, 0.926, 12.74], [8.537, 1.467, 6.769], [8.235, 7.026, 11.155], [0.765, 4.152, 14.913], [7.376, 3.233, 5.456], [0.946, 4.693, 7.458], [2.121, 1.926, 13.699], [5.857, 0.231, 11.1], [6.876, 3.673, 9.379], [5.668, 2.308, 6.981], [5.812, 9.329, 11.821], [1.279, 2.132, 10.797], [7.638, 4.477, 6.497], [7.48, 4.696, 10.435], [6.978, 2.119, 9.851], [7.037, 1.801, 6.241], [3.736, 7.984, 9.276], [8.721, 10.022, 12.632], [10.394, 10.275, 9.977], [4.227, 7.091, 6.87], [0.634, 2.072, 7.049], [2.06, 8.692, 7.351], [7.949, 1.564, 15.525], [2.016, 3.111, 14.858], [8.65, 7.163, 13.827], [7.331, 8.996, 12.568], [10.302, 2.546, 11.368], [7.944, 9.367, 16.245], [10.15, 5.696, 7.481], [7.611, 7.218, 12.646], [1.544, 3.213, 7.787], [5.978, 0.838, 9.628], [6.539, 0.26, 5.864], [0.088, 8.867, 9.183], [5.784, 6.479, 8.846], [7.687, 3.846, 7.995], [4.573, 2.698, 8.107], [3.453, 8.781, 13.796], [4.836, 7.068, 10.02], [0.469, 8.68, 7.601], [9.09, 5.178, 6.356], [5.777, 8.168, 10.761], [5.279, 3.87, 9.021], [4.229, 6.072, 11.092], [10.352, 9.984, 6.825], [2.275, 2.345, 12.098], [7.187, 0.3, 16.446], [9.738, 0.863, 8.956], [9.873, 3.788, 12.306], [5.798, 6.813, 7.239], [8.767, 5.694, 10.394], [4.536, 1.378, 9.062], [9.944, 0.983, 7.355], [3.575, 8.362, 7.687], [6.188, 6.628, 12.979], [6.461, 5.6, 6.41], [0.712, 1.066, 13.814], [6.073, 9.755, 7.08], [3.344, 1.038, 14.268], [9.519, 5.755, 8.974], [6.605, 8.215, 6.928], [3.15, 3.108, 7.446], [6.627, 10.364, 8.496], [1.504, 2.949, 9.374], [10.481, 7.232, 7.084], [4.736, 1.317, 22.727], [6.786, 4.642, 15.107], [1.234, 8.038, 24.117], [1.231, 9.292, 22.533], [1.046, 10.475, 19.157], [6.482, 5.453, 23.016], [3.871, 10.196, 18.345], [1.236, 6.566, 22.729], [6.482, 4.079, 24.486], [8.23, 9.294, 22.534], [9.983, 5.455, 23.016], [4.735, 2.786, 24.118], [3.641, 8.936, 15.401], [1.244, 4.278, 20.294], [8.898, 2.765, 17.079], [10.027, 5.149, 20.821], [8.233, 6.569, 22.726], [4.676, 5.159, 18.75], [9.526, 9.595, 13.978], [1.237, 4.041, 22.537], [5.993, 8.507, 18.878], [6.192, 6.808, 17.093], [3.44, 3.883, 17.584], [0.895, 9.162, 17.645], [2.79, 1.114, 19.259], [2.985, 1.639, 24.544], [2.983, 4.08, 24.495], [7.381, 1.062, 17.937], [8.209, 4.624, 20.049], [9.979, 1.64, 24.544], [2.985, 6.89, 24.544], [6.467, 5.285, 20.904], [1.146, 2.265, 20.071], [2.462, 6.968, 15.677], [10.06, 1.204, 17.5], [6.483, 9.33, 24.492], [8.234, 1.322, 22.718], [4.734, 6.569, 22.725], [3.29, 0.158, 20.91], [9.981, 0.204, 23.017], [4.42, 7.076, 18.212], [6.482, 6.888, 24.543], [9.983, 6.89, 24.542], [4.74, 9.293, 22.532], [4.731, 4.041, 22.535], [2.983, 0.204, 23.016], [1.602, 10.39, 16.122], [8.182, 6.394, 19.232], [1.232, 1.317, 22.733], [4.701, 9.336, 20.316], [4.735, 8.038, 24.116], [9.653, 8.637, 18.254], [2.984, 9.331, 24.485], [8.233, 2.788, 24.113], [4.894, 4.123, 20.494], [6.324, 0.165, 20.692], [8.234, 4.046, 22.531], [6.488, 1.637, 24.541], [8.233, 8.039, 24.118], [9.982, 4.082, 24.488], [6.486, 0.201, 23.016], [3.028, 4.952, 20.91], [7.662, 4.318, 17.678], [3.697, 0.547, 16.188], [7.81, 7.897, 18.141], [9.001, 0.709, 20.212], [1.233, 2.79, 24.121], [3.986, 2.762, 19.34], [2.984, 5.452, 23.021], [9.978, 9.331, 24.489], [3.803, 7.652, 19.974], [4.243, 4.585, 13.682], [5.955, 2.446, 13.71], [4.668, 2.998, 16.152], [6.803, 2.881, 20.082], [7.637, 2.197, 13.816], [7.347, 1.24, 19.801], [4.634, 9.353, 12.884], [8.582, 6.772, 16.428], [1.74, 4.496, 18.393], [10.308, 1.384, 19.237], [9.052, 8.1, 15.259], [3.714, 5.769, 16.529], [9.402, 3.102, 19.067], [7.264, 5.564, 16.497], [5.285, 3.73, 14.718], [2.383, 7.768, 17.556], [1.142, 5.605, 15.439], [5.668, 0.249, 16.041], [1.912, 9.15, 13.423], [9.999, 3.64, 15.774], [0.325, 8.376, 15.625], [0.802, 9.943, 14.563], [2.722, 1.918, 17.345], [4.554, 6.023, 12.795]]}, "structure_after_r2SCAN": {"cell_angstrom": [10.5, 10.5, 30.0], "elements": "O O O O O O O O O O Si O O Si O Si O Si Si Si O O Si O Si Si O O O O O O O O O Si Si Si Si O O O O Si Si Si Si O O O O O O Si O Si Si Si O Si Si O O O Si O O O O O O O O O Hf O O Hf O O O O Hf Hf O Hf Hf O O O O O O O Hf Hf Hf O O O Hf O O O O Hf O O O O O Hf Hf O O O O Hf O O O Hf Hf O O Hf Hf O O O Hf O Hf O O Hf Hf O Hf O Hf O O O O O O Ge Ge O O O Ge Al O O Ge Ge O O O O O O Ge O Al", "tags": "11111101011001100110110011000111111010000000110010101101010001010100000021221212222211112112111112211221111222121222221121212211222221111121221111111111111111111111111", "positions_angstrom": [[0.762, 4.374, 13.324], [3.709, 7.059, 13.846], [9.661, 9.893, 11.278], [1.371, 0.493, 10.359], [9.905, 4.908, 11.337], [8.877, 3.445, 13.372], [4.453, 9.65, 7.217], [8.203, 0.889, 12.796], [8.537, 1.467, 6.769], [8.433, 6.976, 11.199], [1.218, 4.114, 14.843], [7.376, 3.233, 5.456], [0.946, 4.693, 7.458], [2.498, 1.802, 13.606], [5.93, 0.235, 11.108], [6.876, 3.673, 9.379], [5.668, 2.308, 6.981], [5.994, 9.312, 11.798], [1.458, 2.072, 10.782], [7.638, 4.477, 6.497], [7.485, 4.7, 10.436], [6.982, 2.119, 9.827], [7.037, 1.801, 6.241], [3.736, 7.984, 9.276], [8.93, 10.001, 12.667], [10.469, 10.291, 9.948], [4.227, 7.091, 6.87], [0.634, 2.072, 7.049], [2.06, 8.692, 7.351], [8.394, 1.46, 15.606], [2.427, 3.063, 14.65], [8.787, 7.191, 13.882], [7.531, 8.991, 12.515], [10.554, 2.451, 11.522], [8.288, 9.298, 16.326], [10.15, 5.696, 7.481], [7.788, 7.227, 12.667], [1.544, 3.213, 7.787], [5.978, 0.838, 9.628], [6.539, 0.26, 5.864], [0.088, 8.867, 9.183], [5.784, 6.479, 8.846], [7.687, 3.846, 7.995], [4.573, 2.698, 8.107], [3.73, 8.71, 13.873], [4.884, 7.126, 10.022], [0.469, 8.68, 7.601], [9.09, 5.178, 6.356], [5.901, 8.222, 10.662], [5.279, 3.87, 9.021], [4.287, 6.166, 11.123], [10.352, 9.984, 6.825], [2.574, 2.202, 11.987], [7.58, 0.245, 16.548], [9.738, 0.863, 8.956], [10.133, 3.745, 12.393], [5.798, 6.813, 7.239], [8.831, 5.619, 10.419], [4.536, 1.378, 9.062], [9.944, 0.983, 7.355], [3.575, 8.362, 7.687], [6.334, 6.695, 12.888], [6.461, 5.6, 6.41], [1.061, 0.994, 13.784], [6.073, 9.755, 7.08], [3.708, 0.938, 14.231], [9.519, 5.755, 8.974], [6.605, 8.215, 6.928], [3.15, 3.108, 7.446], [6.627, 10.364, 8.496], [1.504, 2.949, 9.374], [10.481, 7.232, 7.084], [5.491, 1.213, 22.879], [6.963, 4.947, 14.896], [1.989, 7.934, 24.269], [1.986, 9.188, 22.686], [1.605, 10.466, 19.274], [7.238, 5.349, 23.168], [4.27, 10.132, 18.189], [1.991, 6.462, 22.881], [7.237, 3.974, 24.639], [8.985, 9.19, 22.686], [10.738, 5.351, 23.169], [5.491, 2.682, 24.27], [3.981, 8.889, 15.466], [1.985, 4.246, 20.463], [9.427, 2.7, 17.088], [10.757, 5.07, 20.998], [8.988, 6.465, 22.879], [5.286, 5.139, 18.909], [9.778, 9.569, 13.976], [1.992, 3.936, 22.689], [6.564, 8.342, 19.076], [6.657, 6.742, 17.189], [4.028, 3.858, 17.751], [1.238, 9.248, 17.702], [3.414, 0.991, 19.319], [3.74, 1.535, 24.696], [3.738, 3.976, 24.647], [7.85, 0.969, 18.039], [8.934, 4.481, 20.345], [10.734, 1.536, 24.696], [3.741, 6.786, 24.697], [7.169, 5.202, 21.075], [1.76, 2.264, 20.122], [2.848, 6.94, 15.866], [10.556, 1.072, 17.6], [7.238, 9.226, 24.644], [8.989, 1.218, 22.87], [5.489, 6.464, 22.877], [4.031, 0.06, 20.984], [10.736, 0.1, 23.17], [4.926, 7.037, 18.338], [7.237, 6.783, 24.696], [10.739, 6.786, 24.695], [5.495, 9.189, 22.684], [5.486, 3.937, 22.688], [3.738, 0.1, 23.169], [1.968, 10.409, 16.118], [8.797, 6.05, 19.198], [1.988, 1.212, 22.886], [5.39, 9.15, 20.602], [5.49, 7.934, 24.268], [10.041, 8.62, 18.38], [3.739, 9.227, 24.638], [8.989, 2.684, 24.265], [5.589, 4.05, 20.604], [7.004, 0.052, 20.827], [8.989, 3.942, 22.683], [7.243, 1.533, 24.693], [8.988, 7.934, 24.27], [10.737, 3.977, 24.64], [7.241, 0.097, 23.168], [3.769, 4.896, 21.085], [8.01, 4.088, 17.261], [4.062, 0.51, 16.213], [8.338, 7.662, 18.255], [9.615, 0.763, 20.314], [1.989, 2.686, 24.273], [4.6, 2.69, 19.474], [3.74, 5.348, 23.173], [10.734, 9.227, 24.641], [4.309, 7.623, 20.103], [4.535, 4.492, 13.516], [6.29, 2.426, 13.844], [5.042, 3.169, 16.141], [7.453, 2.803, 20.207], [7.952, 2.118, 13.955], [7.947, 1.144, 19.866], [4.892, 9.248, 12.925], [9.004, 6.709, 16.421], [2.376, 4.552, 18.573], [10.902, 1.409, 19.301], [9.331, 8.115, 15.285], [4.157, 5.82, 16.727], [9.948, 3.115, 19.056], [7.643, 5.533, 16.37], [5.605, 3.826, 14.657], [2.659, 7.812, 17.666], [1.628, 5.511, 15.491], [6.067, 0.301, 16.114], [2.205, 9.084, 13.479], [10.552, 3.491, 15.769], [0.586, 8.434, 15.68], [1.106, 9.908, 14.597], [3.231, 1.935, 17.452], [4.727, 6.024, 12.786]]}, "run_times": ["melt and quench of 2 cells with the learned potential PET-MAD, 64 runs (167 atoms): 1,915 to 5,042 s each on 4 vCPUs (AMD EPYC, Intel Xeon).", "r²SCAN relaxation, 128 runs (167 atoms): 102 to 1,306 s each on 16 vCPUs (AMD EPYC, Intel Xeon).", "HSE06 single point, 4 runs (167 atoms): 376 to 426 s each on 16 vCPUs (AMD EPYC)."]}